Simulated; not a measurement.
{"material": "Pm-3m BaMoO₃(110) on Pm-3n V₃Sn(110)", "family": "joints between two conductors", "design": {"substrate": "V3Sn", "film": "BaMoO3", "fit": 1}, "method": "One abrupt interface between two stoichiometric slabs in vacuum, at 0 K, with the film strained to the substrate. Indices are on the axes of each space group's standard setting. Each crystal was relaxed beforehand in r²SCAN+rVV10 in VASP. The learned potential PET-MAD ranked its faces and endings, and with D3 chose the arrangement, and but for magnetic metals and some other magnets set the film's thinning and inner displacements and each slab's far face, which DFT holds as they are. r²SCAN+rVV10 in our DFT code (PAW, 480 eV, dipole correction) relaxed up to 6 Å on each side of the interface, and the same atoms of each slab alone, for up to three pairs of endings. The values are those of the pair with the highest work of separation less the cost of its two cuts, which is the potential's less what the bare slabs gain in DFT.", "check_against_measurements": {"summary": "The works were compared with published values for 30 pairs. The 6 pairs of solid elements, whose values rest on estimated surface energies, were 0.27 J/m² off (root mean square), but the 24 of a metal on a carbide, nitride or boride, mostly measured as liquid drops and then raised by 28% (the median by which the solid metals' calculated surface energies exceed their liquids' measured surface tensions), were 1.3 J/m² too high on average, and their differences hardly beat predicting none (1.15 against 1.26 J/m²). The work functions of 41 faces, nearly all of elements, were 0.31 eV off, and 0.11 eV too low on average. Works between other compounds, and the distance, are unchecked. About a fifth of the library was added after this comparison: most of its magnets, ordered alloys and semimetals, every crystal of over 24 atoms, and those with Pr, Nd or a noble gas.", "properties": {"work of separation": {"bar": "missed, with an error in a change of 1.18 J/m², against a bar of 0.45 and 1.44 for predicting no change", "least_change_taken_as_resolved": "1.45 J/m²"}, "contact potential": {"bar": "missed, with an error in a change of 0.41 eV, against a bar of 0.30 and 0.82 for predicting no change", "least_change_taken_as_resolved": "0.45 eV"}}}, "warnings": ["Nothing tests how far the two crystals would react in time, or whether this interface could be grown. Other faces, endings or oxygen contents can give very different values."], "caution": "Some of these results are doubtful; see the notes after them.", "substrate": {"formula": "V3Sn", "space_group": "Pm-3n", "lattice_lengths_A": [4.928, 4.928, 4.928], "face": "(110)", "cells_in_the_ending": 1, "outer_planes_before_relaxing": "V₂, V₂ at 0.9 Å, V₂ at 1.7 Å, Sn₂ at 2.6 Å", "on_the_relaxed_bare_face": "each element's outermost atom lies at a depth of 0.0 Å for V and 3.0 Å for Sn", "bare_work_function_eV": 3.89}, "film": {"formula": "BaMoO3", "space_group": "Pm-3m", "lattice_lengths_A": [4.03, 4.03, 4.03], "face": "(110)", "cells_in_the_ending": 1, "outer_planes_before_relaxing": "O, BaMoO at 1.4 Å, O₂ at 2.8 Å (the cut goes through a plane of O₂, and leaves it partly filled, with O)", "on_the_relaxed_bare_face": "each element's outermost atom lies at a depth of 0.0 Å for O, 1.0 Å for Ba and 1.2 Å for Mo", "note": "The lattice lengths are the unstrained crystal's, and the bare levels the strained film's.", "bare_work_function_eV": 3.4}, "fit": "3 cells of BaMoO₃(110) on 2 of V₃Sn(110), with [1-11] along [1-10], in 68.7 Å² and 139 atoms; the film is strained by −0.2% and −0.2% in the plane and +0.2% along its normal", "values": {"work_of_separation_J_per_m2": 3.45, "shortest_distance_across_A": 1.87, "contact_potential_eV": -0.49}, "standard_errors": {}, "definitions": {"work_of_separation_J_per_m2": "The energy to part the interface into two relaxed slabs, with the film still strained.", "shortest_distance_across_A": "The shortest distance between an atom of the substrate and one of the film.", "contact_potential_eV": "The film's work function less the substrate's, on the bare faces that join."}, "search": ["the learned potential PET-MAD, with D3's dispersion, relaxed 32 placings of 3 pairs of endings, and has a work of separation of 3.75 J/m² for this one", "V₃Sn ends, before relaxing and in one cell of its face, in V₂, V₂ at 0.9 Å, V₂ at 1.7 Å, Sn₂ at 2.6 Å", "BaMoO₃ ends, before relaxing and in one cell of its face, in O, BaMoO at 1.4 Å, O₂ at 2.8 Å (the cut goes through a plane of O₂, and leaves it partly filled, with O)"], "other_endings": ["in the same DFT with V₃Sn ending in Sn, V₂ at 0.9 Å, V₂ at 1.7 Å, V₂ at 2.6 Å (the cut goes through a plane of Sn₂, and leaves it partly filled, with Sn), which ranks 1.24 J/m² behind: contact potential −1.26 eV and work of separation 2.18 J/m², with a bare work function of 4.66 eV for V₃Sn and O–V nearest across (its joined cell's furthest atom, of O, moved 2.64 Å; less sure, for a rearranged joined cell and a rearranged bare slab)"], "bonding": "shortest distance across 1.87 Å (O–V, the film's atom first); contacts within 1.17 times their covalent radii and 0.7 Å of both atoms' shortest: O–V 14.6 per nm² at 1.87–2.00 Å, Mo–V 5.8 per nm² at 2.44–2.63 Å", "structure": {"cell_A": [[0.0, 6.969, 0.0], [-9.855, 0.0, 0.0], [0.0, 0.0, 40.96]], "symbols": "Sn Sn V V V V V V Sn Sn V V V V V V Sn Sn V V V V V V Sn Sn V V V V V V Sn Sn V V V V V V Sn Sn V V V V V V Sn Sn V V V V V V Sn Sn V V V V V V O Ba Mo O O O Ba Mo O O O Ba Mo O O O Ba Mo O O O Ba Mo O O O Ba Mo O O O Ba Mo O O O Ba Mo O O O Ba Mo O O O Ba Mo O O O Ba Mo O O O Ba Mo O O O Ba Mo O O O Ba Mo O O O Ba Mo O O", "substrate_atoms": 64, "positions_from_the_learned_potential_A": [[-4.93, 0.01, 6.64], [-2.46, 3.47, 6.64], [-2.46, 6.14, 7.58], [-4.93, 4.31, 7.58], [-3.7, 1.74, 8.47], [-1.23, 1.74, 8.47], [-2.47, 4.41, 9.23], [-4.93, 6.04, 9.23], [-4.93, 3.49, 10.18], [-2.47, 6.97, 10.18], [-2.47, 2.61, 11.0], [-4.93, 0.87, 11.0], [-3.7, 5.23, 11.88], [-1.23, 5.23, 11.88], [-2.46, 0.87, 12.75], [-4.93, 2.61, 12.75], [-4.93, 0.0, 13.62], [-2.46, 3.48, 13.62], [-2.47, 6.09, 14.51], [-4.92, 4.35, 14.59], [-3.69, 1.72, 15.38], [-1.26, 1.71, 15.32], [-2.46, 4.36, 16.19], [-4.89, 6.08, 16.27], [-4.87, 3.47, 17.29], [-2.5, 6.87, 17.2], [-2.22, 2.46, 17.68], [-5.04, 0.91, 18.38], [-3.79, 5.23, 19.18], [-1.27, 4.97, 18.73], [-0.79, 0.45, 19.42], [-3.23, 2.76, 19.58], [-9.85, 0.01, 6.64], [-7.39, 3.47, 6.64], [-7.39, 6.14, 7.58], [-9.85, 4.31, 7.58], [-8.63, 1.74, 8.47], [-6.16, 1.74, 8.47], [-7.39, 4.41, 9.23], [-0.0, 6.04, 9.23], [-0.0, 3.49, 10.18], [-7.39, 6.97, 10.18], [-7.39, 2.61, 11.0], [-0.0, 0.87, 11.0], [-8.62, 5.23, 11.88], [-6.16, 5.23, 11.88], [-7.39, 0.87, 12.75], [0.0, 2.61, 12.75], [0.0, 0.0, 13.62], [-7.39, 3.48, 13.62], [-7.39, 6.08, 14.45], [-0.0, 4.39, 14.39], [-8.58, 1.72, 15.26], [-6.08, 1.85, 15.35], [-7.28, 4.37, 16.2], [-9.82, 6.07, 16.17], [-9.75, 3.51, 16.92], [-7.26, 0.08, 16.98], [-7.43, 2.7, 18.27], [-9.67, 0.99, 17.61], [-8.67, 5.34, 18.51], [-6.19, 5.48, 18.94], [-7.83, 0.75, 19.56], [-0.36, 2.77, 19.66], [-1.34, 5.66, 34.32], [-2.1, 1.09, 33.09], [-2.04, 4.66, 33.03], [-0.49, 3.37, 32.99], [-2.99, 3.33, 31.65], [-1.36, 5.62, 31.49], [-0.52, 3.34, 30.15], [-3.78, 2.2, 30.17], [-2.14, 1.04, 30.19], [-1.32, 5.68, 28.73], [-2.96, 3.36, 28.73], [-2.14, 1.03, 27.3], [-2.14, 4.52, 27.3], [-0.5, 3.36, 27.3], [-2.96, 3.4, 25.87], [-1.3, 5.69, 25.96], [-0.53, 3.33, 24.42], [-3.82, 2.23, 24.48], [-2.14, 1.05, 24.55], [-1.36, 5.64, 23.26], [-3.07, 3.31, 22.9], [-2.34, 0.79, 21.93], [-2.28, 4.22, 21.25], [-0.56, 3.23, 21.58], [-1.29, 5.79, 20.43], [-4.63, 1.01, 34.32], [-5.39, 3.41, 33.09], [-5.32, 0.02, 33.03], [-3.78, 5.69, 32.99], [-6.27, 5.65, 31.65], [-4.64, 0.98, 31.49], [-3.8, 5.66, 30.15], [-7.07, 4.52, 30.17], [-5.42, 3.36, 30.19], [-4.61, 1.03, 28.73], [-6.25, 5.68, 28.73], [-5.43, 3.36, 27.3], [-5.43, 6.84, 27.3], [-3.78, 5.68, 27.3], [-6.24, 5.69, 25.84], [-4.61, 1.07, 25.93], [-3.86, 5.66, 24.37], [-7.07, 4.48, 24.41], [-5.44, 3.37, 24.44], [-4.63, 1.04, 23.2], [-6.25, 5.59, 22.7], [-5.62, 3.22, 21.62], [-5.55, 6.68, 20.99], [-3.83, 5.6, 21.09], [-4.42, 1.28, 20.15], [-7.91, 3.33, 34.32], [-8.67, 5.73, 33.09], [-8.61, 2.34, 33.03], [-7.06, 1.05, 32.99], [-9.56, 1.0, 31.65], [-7.93, 3.3, 31.49], [-7.09, 1.01, 30.15], [-0.5, 6.85, 30.17], [-8.71, 5.68, 30.19], [-7.89, 3.36, 28.73], [-9.53, 1.03, 28.73], [-8.71, 5.68, 27.3], [-8.71, 2.2, 27.3], [-7.07, 1.03, 27.3], [-9.51, 1.03, 25.9], [-7.88, 3.35, 25.87], [-7.05, 0.97, 24.38], [-0.5, 6.81, 24.52], [-8.7, 5.65, 24.47], [-7.92, 3.24, 23.0], [-9.6, 0.9, 23.05], [-8.83, 5.45, 21.75], [-8.85, 1.94, 21.53], [-7.12, 0.89, 21.38], [-7.47, 4.18, 19.53]], "relaxed_positions_A": [[-4.93, 0.01, 6.64], [-2.46, 3.47, 6.64], [-2.46, 6.14, 7.58], [-4.93, 4.31, 7.58], [-3.7, 1.74, 8.47], [-1.23, 1.74, 8.47], [-2.47, 4.41, 9.23], [-4.93, 6.04, 9.23], [-4.93, 3.49, 10.18], [-2.47, 6.97, 10.18], [-2.47, 2.61, 11.0], [-4.93, 0.87, 11.0], [-3.7, 5.23, 11.88], [-1.23, 5.23, 11.88], [-2.46, 0.87, 12.75], [-4.93, 2.61, 12.75], [-4.93, 0.0, 13.62], [-2.46, 3.48, 13.62], [-2.47, 6.08, 14.49], [-4.92, 4.32, 14.61], [-3.68, 1.72, 15.41], [-1.25, 1.7, 15.33], [-2.46, 4.35, 16.22], [-4.89, 6.05, 16.3], [-4.87, 3.45, 17.3], [-2.46, 6.87, 17.18], [-2.23, 2.46, 17.69], [-5.01, 0.87, 18.44], [-3.82, 5.31, 19.2], [-1.22, 5.02, 18.74], [-0.73, 0.52, 19.53], [-3.28, 2.87, 19.62], [-9.85, 0.01, 6.64], [-7.39, 3.47, 6.64], [-7.39, 6.14, 7.58], [-9.85, 4.31, 7.58], [-8.63, 1.74, 8.47], [-6.16, 1.74, 8.47], [-7.39, 4.41, 9.23], [-0.0, 6.04, 9.23], [-0.0, 3.49, 10.18], [-7.39, 6.97, 10.18], [-7.39, 2.61, 11.0], [-0.0, 0.87, 11.0], [-8.62, 5.23, 11.88], [-6.16, 5.23, 11.88], [-7.39, 0.87, 12.75], [0.0, 2.61, 12.75], [0.0, 0.0, 13.62], [-7.39, 3.48, 13.62], [-7.4, 6.1, 14.48], [-0.01, 4.39, 14.4], [-8.58, 1.71, 15.28], [-6.09, 1.81, 15.35], [-7.25, 4.39, 16.25], [-9.76, 6.04, 16.15], [-9.74, 3.49, 16.92], [-7.25, 0.09, 17.03], [-7.43, 2.68, 18.25], [-9.7, 0.94, 17.64], [-8.63, 5.25, 18.54], [-6.21, 5.41, 18.91], [-7.85, 0.67, 19.61], [-0.44, 2.85, 19.66], [-1.37, 5.68, 34.35], [-2.13, 1.11, 33.12], [-2.07, 4.68, 33.05], [-0.52, 3.39, 33.01], [-3.02, 3.35, 31.67], [-1.39, 5.64, 31.52], [-0.55, 3.36, 30.17], [-3.81, 2.22, 30.19], [-2.17, 1.06, 30.21], [-1.35, 5.7, 28.76], [-2.99, 3.38, 28.76], [-2.17, 1.05, 27.33], [-2.17, 4.54, 27.33], [-0.53, 3.38, 27.33], [-2.98, 3.43, 25.9], [-1.32, 5.73, 25.97], [-0.54, 3.37, 24.43], [-3.83, 2.26, 24.5], [-2.17, 1.07, 24.57], [-1.4, 5.66, 23.25], [-3.06, 3.35, 22.96], [-2.33, 0.88, 21.94], [-2.27, 4.3, 21.32], [-0.51, 3.34, 21.59], [-1.3, 5.83, 20.42], [-4.66, 1.03, 34.35], [-5.42, 3.43, 33.12], [-5.36, 0.04, 33.05], [-3.81, 5.71, 33.01], [-6.3, 5.67, 31.67], [-4.67, 1.0, 31.52], [-3.83, 5.68, 30.17], [-7.1, 4.54, 30.19], [-5.46, 3.38, 30.21], [-4.64, 1.05, 28.76], [-6.28, 5.7, 28.76], [-5.46, 3.38, 27.33], [-5.46, 6.86, 27.33], [-3.82, 5.7, 27.33], [-6.25, 5.73, 25.89], [-4.63, 1.1, 25.94], [-3.86, 5.71, 24.38], [-7.09, 4.53, 24.47], [-5.46, 3.41, 24.49], [-4.65, 1.08, 23.17], [-6.28, 5.66, 22.81], [-5.61, 3.33, 21.67], [-5.52, 6.79, 21.04], [-3.84, 5.66, 21.15], [-4.43, 1.36, 20.19], [-7.94, 3.35, 34.35], [-8.7, 5.75, 33.12], [-8.64, 2.36, 33.05], [-7.09, 1.07, 33.01], [-9.59, 1.02, 31.67], [-7.96, 3.32, 31.52], [-7.12, 1.03, 30.17], [-0.53, 6.87, 30.19], [-8.74, 5.7, 30.21], [-7.92, 3.38, 28.76], [-9.56, 1.05, 28.76], [-8.74, 5.7, 27.33], [-8.74, 2.22, 27.33], [-7.1, 1.05, 27.33], [-9.53, 1.08, 25.93], [-7.91, 3.39, 25.92], [-7.05, 1.02, 24.38], [-0.52, 6.84, 24.54], [-8.73, 5.69, 24.51], [-7.92, 3.3, 23.07], [-9.62, 0.95, 23.05], [-8.81, 5.52, 21.81], [-8.84, 1.98, 21.54], [-7.1, 0.99, 21.38], [-7.45, 4.05, 19.61]], "largest_force_eV_per_A": 0.073}, "notes_on_the_results": {"warnings": ["The joined cell has rearranged, moving an atom of V in V₃Sn by 1.8 Å, and another search could end elsewhere.", "The crystals have begun to react or mix, and the values include that. These atoms have lost at least half of their shortest bonds to their own crystal, and are bonded to the other: 1 O of BaMoO₃ (from Mo to V).", "Alone, the slab of V₃Sn has rearranged, moving an atom of V by 3.2 Å. Its bare levels are that slab's, and the work is measured against it.", "Alone, the slab of BaMoO₃ has rearranged, moving an atom of O by 2.8 Å. Its bare levels are that slab's, and the work is measured against it."]}, "run_times": ["structure search with the learned potential PET-MAD and D3 (139 atoms): 440 s on 16 vCPUs (AMD EPYC).", "r²SCAN+rVV10 relaxation of a slab in our DFT code, 5 runs (64 to 139 atoms): 72 to 965 s each on 16 vCPUs (AMD EPYC, Intel Xeon).", "r²SCAN+rVV10 single point of a slab in our DFT code, 2 runs (139 atoms): 252 to 264 s each on 60 vCPUs (Intel Xeon).", "r²SCAN+rVV10 single point of a slab in our DFT code, 3 runs (64 to 75 atoms): 109 to 133 s each on 16 vCPUs (AMD EPYC)."]}